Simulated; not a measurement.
{"formula": "Sr3Ga4O9", "space_group": "P-1", "property": "elastic stiffness", "method": {"name": "r²SCAN, from the stresses under strains of about 1% with the atoms relaxed, at 0 K", "program": "dft", "known_error": "In our tests of r²SCAN on semiconductors and insulators without moments, the bulk modulus was typically 6% from the measured one (167 crystals), and the shear modulus 4%, mostly too high (57)."}, "notes": ["The constants are the independent ones, in Voigt's notation, with x along a and y in the plane of a and b.", "The first three moduli are a polycrystal's, as Hill's means of Reuss's and Voigt's bounds, and they give the sound speeds and the Debye temperature. The hydrostatic bulk modulus is a single crystal's, in the limit of zero pressure. The minimum conductivity is Cahill's estimate of what vibrations alone would carry in the same solid fully disordered, at high temperature, and isn't the crystal's.", "An elastically stable crystal can still have unstable vibrations.", "The remaining notes are on the crystal's structure and ground state.", "The gap in r²SCAN is typically 20 to 30% too narrow, by our tests."], "structure": {"cell": {"a": 6.753, "b": 8.036, "c": 9.719, "alpha": 85.11, "beta": 72.59, "gamma": 74.34}, "sites": [["Sr", "2i", 0.0589, 0.0523, 0.1887], ["Sr", "2i", 0.1852, 0.5687, 0.1771], ["Sr", "2i", 0.3129, 0.2151, 0.4609], ["Ga", "2i", 0.2511, 0.7498, 0.4433], ["Ga", "2i", 0.3356, 0.5515, 0.7335], ["Ga", "2i", 0.3907, 0.1707, 0.8005], ["Ga", "2i", 0.4388, 0.8052, 0.9189], ["O", "2i", 0.0197, 0.8169, 0.3759], ["O", "2i", 0.2063, 0.3733, 0.7627], ["O", "2i", 0.2168, 0.7409, 0.6383], ["O", "2i", 0.2425, 0.0155, 0.8984], ["O", "2i", 0.2921, 0.2426, 0.2028], ["O", "2i", 0.3012, 0.6359, 0.9123], ["O", "2i", 0.377, 0.5223, 0.3711], ["O", "2i", 0.4106, 0.8009, 0.1142], ["O", "2i", 0.4366, 0.8975, 0.3849]], "relaxed_in": "r²SCAN", "starting_structure": "a calculated one from the Materials Project"}, "values": {"bulk_modulus_GPa": 81.6, "shear_modulus_GPa": 31.7, "young_modulus_GPa": 84.1, "poisson_ratio": 0.33, "elastically_stable": true, "elastic_constants_GPa": {"C11": 125, "C12": 53.1, "C13": 67.3, "C22": 138, "C23": 51.5, "C33": 140, "C44": 36.1, "C55": 32.2, "C66": 26.3, "C14": -5.3, "C15": -0.8, "C16": 11.2, "C24": -6.5, "C25": -10.9, "C26": 3.4, "C34": -7.6, "C35": 6.1, "C36": -3.2, "C45": 2.2, "C46": 0.8, "C56": 9.4}, "density_g_per_cm3": 4.7, "hydrostatic_bulk_modulus_GPa": 80.3, "bulk_modulus_bounds_GPa": [80.3, 82.9], "shear_modulus_bounds_GPa": [29.0, 34.3], "universal_anisotropy_index": 0.94, "bulk_over_shear_modulus": 2.58, "young_moduli_along_x_y_z_GPa": [79.2, 105, 90.3], "linear_compressibilities_along_x_y_z_per_TPa": [4.75, 4.56, 3.15], "longitudinal_sound_speed_km_per_s": 5.13, "transverse_sound_speed_km_per_s": 2.6, "mean_sound_speed_km_per_s": 2.91, "debye_temperature_K": 350, "minimum_lattice_thermal_conductivity_W_per_m_K": 0.94}, "ground_state": {"method": "r²SCAN", "program": "dft", "energy_above_hull_meV_per_atom": 0, "magnetic_order": "none"}, "run_times": {"this_property": ["r²SCAN relaxation in a fixed cell for the elastic constants, 13 runs (32 atoms, 48 k-points): from 46 s (3 steps) to 3.9 min (8 steps) on 16 vCPUs, summing to 26 min."]}}